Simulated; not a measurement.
{"formula": "V4WRu", "space_group": "Cmmm", "property": "electric field gradients and quadrupole couplings", "method": {"name": "r²SCAN", "program": "dft", "known_error": "In our tests on 74 crystals, 83 quadrupole couplings of various elements lay typically 10% from the measured ones, and within 25% four times in five, though small ones can be far off."}, "notes": ["The gradients are for atoms at rest. Vzz is the tensor's principal value of largest size. A coupling is the size of eQVzz/h, for the isotope's tabulated quadrupole moment Q (Stone, IAEA, INDC(NDS)-0833, 2021). A site's number counts its element's sites in the structure's order.", "Spin–orbit coupling is left out, which can move the gradients at and beside W. In our tests it moved some heavy elements' by next to nothing, and Bi's in Bi₂Se₃ by over half.", "We haven't compared a gradient at W with measurement, so the known error doesn't cover it."], "caution": "Some of these results are doubtful; see the notes after them.", "structure": {"cell": {"a": 4.244, "b": 9.045, "c": 4.247}, "sites": [["V", "4i", 0, 0.332, 0], ["V", "4j", 0, 0.1666, 0.5], ["W", "2a", 0, 0, 0], ["Ru", "2c", 0.5, 0, 0.5]], "relaxed_in": "r²SCAN", "starting_structure": "a calculated one from the Alexandria database"}, "values": {"sites": {"V1": {"Vzz_1e21_V_per_m2": 0.74, "asymmetry": 0.52, "Vzz_axis": "along c", "isotope": "51V", "quadrupole_coupling_size_MHz": 0.936, "highest_NQR_line_MHz": 0.195}, "V2": {"Vzz_1e21_V_per_m2": -1.06, "asymmetry": 0.73, "Vzz_axis": "along c", "isotope": "51V", "quadrupole_coupling_size_MHz": 1.34, "highest_NQR_line_MHz": 0.271}, "W": {"Vzz_1e21_V_per_m2": -11.7, "asymmetry": 0.08}, "Ru": {"Vzz_1e21_V_per_m2": 2.34, "asymmetry": 0.72, "isotope": "101Ru", "quadrupole_coupling_size_MHz": 26.0, "highest_NQR_line_MHz": 7.21}}}, "ground_state": {"method": "r²SCAN", "program": "dft", "energy_above_hull_meV_per_atom": 9, "magnetic_order": "none"}, "notes_on_the_results": {"notes": ["By Löwdin's projections, V1's d orbitals hold 3.95 electrons, and dxy + dx²−y² − (dxz + dyz)/2 − dz² is +0.10, with z along the axis of Vzz; V2's d orbitals hold 3.96 electrons, and dxy + dx²−y² − (dxz + dyz)/2 − dz² is −0.09, with z along the axis of Vzz. These counts move charge from anions to cations, so they compare only between sites with like neighbours, and to about 0.03 electron. A positive imbalance makes Vzz more positive, but uneven p orbitals, which aren't counted, often outweigh it.", "At W and Ru, a coarser mesh of k-points may change the gradient by up to a quarter, or by 0.04 × 10²¹ V/m² where it is small."]}, "run_times": {"this_property": ["r²SCAN single point with electric field gradients (6 atoms, 4,800 k-points): 18 s on 16 vCPUs (AMD EPYC).", "r²SCAN single point with electric field gradients (6 atoms, 2,304 k-points): 27 s on 4 vCPUs (AMD EPYC).", "r²SCAN single point (6 atoms, 1,024 k-points): 57 s on 16 vCPUs (Intel Xeon).", "Together these used 22 vCPU-minutes."]}}